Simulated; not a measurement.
{"formula": "BaPr2In2O7", "space_group": "P4_2/mnm", "property": "band gap", "method": {"name": "HSE06, without phonons or spin–orbit coupling", "program": "our DFT code", "known_error": "In our tests on crystals other than halides to which it gave 4 to 6 eV, HSE06 missed 14 measured band gaps by 0.4 eV on average, nearly always too narrow, and 28 edges of absorption by as much, either way."}, "notes": ["Real 4f levels can lie within the gap, and absorb light below it.", "The gap with spin–orbit coupling isn't calculated, since our PAW files with 4f electrons in the core are only scalar-relativistic.", "Spin–orbit coupling, which is left out, may narrow this gap.", "The remaining notes are on the crystal's structure and ground state.", "Pr is calculated as trivalent, with its 4f electrons held in the core, so their moment and levels are left out. Its PAW file is pslibrary's, regenerated with an added f projector that was set by agreement with VASP.", "Pr's filled 4f level can really lie above the anions' bands, and narrow the gap greatly. Pr₂O₃'s measured optical gap is 3.9 eV (quoted by Boust et al., arXiv:2110.00400), while in our test HSE06 gave 5.3 with Pr's 4f shell frozen."], "structure": {"cell": {"a": 5.926, "c": 20.67}, "sites": [["Ba", "4f", 0.241, 0.241, 0], ["Pr", "8j", 0.2237, 0.2237, 0.1847], ["In", "8j", 0.2417, 0.2417, 0.398], ["O", "4e", 0, 0, 0.0913], ["O", "4e", 0, 0, 0.366], ["O", "4g", 0.2971, 0.7029, 0], ["O", "8h", 0, 0.5, 0.1153], ["O", "8j", 0.3165, 0.3165, 0.2898]], "relaxed_in": "r²SCAN", "starting_structure": "a calculated one from the Materials Project"}, "values": {"band_gap_eV": 4.03, "gap_type": "direct", "valence_top_at": "Γ", "conduction_bottom_at": "Γ", "least_direct_gap_eV": 4.03, "band_gap_with_spin_orbit_eV": null}, "ground_state": {"method": "r²SCAN", "program": "our DFT code", "energy_above_hull_meV_per_atom": 0, "band_gap_eV": 3.21, "magnetic_order_without_4f_moments": "none"}, "run_times": {"this_property": ["Our DFT code, HSE06 single point with band energies (48 atoms, 16 k-points, bands at 3 k-points): 5.6 min on 32 vCPUs (AMD EPYC)."]}}